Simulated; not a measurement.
{"formula": "MgZn2Te3", "space_group": "Cc", "property": "lattice thermal conductivity", "of": {"temperature_K": 600}, "method": {"name": "the phonons' Boltzmann equation with three-phonon, four-phonon and isotope scattering, and wave-like tunnelling between branches, on forces from r²SCAN+rVV10", "program": "The DFT code, phono3py 4.13 and FourPhonon 1.3, with our own scripts for the force constants", "known_error": "In our tests near 300 K, some in PBEsol, crystals that were too anharmonic for this method or had imaginary modes came out at 0.3 to 4 times the measured value."}, "notes": ["Mg and Zn are ordered here on sites with like surroundings, over which a real sample may mix them at random. The conductivity is the ordered model's. Scattering by disorder is left out, so the disordered alloy's may be several times lower, above all where it mixes unlike masses.", "This cell is nearly made up of copies of a smaller one, whose branches it folds together, so tunnelling's share isn't settled. In our test, on structures that a learned potential relaxed and with its forces, practically pure MgO, Si and AlN in cells of 16 to 64 atoms got 11 to 25% less conductivity than in their own cells, and up to 22% of it counted as tunnelling, against under 1%.", "An element's sites are numbered in the order in which the structure lists them.", "Wavevectors q are in the reciprocal axes of the conventional cell.", "The values leave out spin–orbit coupling.", "The remaining notes are on the crystal's structure and ground state.", "The gap in r²SCAN+rVV10 is typically 20 to 30% too narrow, by our tests.", "With spin–orbit coupling a gap in r²SCAN+rVV10 is usually too narrow, so it needn't be nearer the real one than the gap without."], "caution": "Some of these results are doubtful; see the notes after them.", "structure": {"cell": {"a": 7.594, "b": 13.187, "c": 7.57, "beta": 109.24}, "sites": [["Mg", "4a", 0, 0.0854, 0], ["Zn", "4a", 0.0005, 0.2537, 0.4993], ["Zn", "4a", 0.0011, 0.417, -0.0005], ["Te", "4a", 0.3681, 0.4094, 0.1139], ["Te", "4a", 0.3702, 0.2424, 0.6284], ["Te", "4a", 0.3875, 0.082, 0.1295]], "relaxed_in": "r²SCAN+rVV10", "starting_structure": "a calculated one from the Alexandria database"}, "values": {"conductivity_W_per_m_K": null}, "ground_state": {"method": "r²SCAN+rVV10", "program": "dft", "energy_above_hull_meV_per_atom": 15, "magnetic_order": "none"}, "notes_on_the_results": {"notes": ["The conductivity isn't settled, since in displacements as large as thermal motion's at 600 K the cubic forces are 30.4% of the harmonic ones, and we trust force constants of the lattice at rest only up to 30%. Its phonons' widths are on average 3.1% of their frequencies. The fitted force constants give no imaginary phonon.", "The solution itself came to 4.92 W/(m K), as a mean over directions. That and the figures below may be far off, and count as no values. In our tests, crystals that were too anharmonic mostly came out at 0.4 to 0.9 times their measured conductivities, but CuI at 4 times. The force constants were fitted to the forces in 142 randomly displaced supercells, with Born charges found by perturbation theory with r²SCAN.", "By direction, the solution came to 5.11 W/(m K) along a, 4.68 along b and 5.12 along c, and its principal values are 4.68, 4.80 and 5.27. The lowest lies along b.", "The heat capacity is 1.37 MJ/(m³ K). In displacements as large as classical thermal motion's, the cubic forces are 30% of the harmonic ones. The strongest bonds set that figure, which says little of a loosely held atom. Over all the modes, most of which carry little heat, the phonons' widths are on average 3.1% of their frequencies, and would be 1.1% without four-phonon scattering. Four-phonon collisions make 33% of the scattering of those that carry the heat.", "Half of the heat is carried by phonons below 27 cm⁻¹, and nine tenths below 67, in a spectrum that reaches 276 and whose widest gap runs from 192 to 248. Half is carried by free paths of over 160 nm, in modes that hold 0.63% of the heat capacity. Half is carried by phonons that are faster than 2.0 km/s, and half by those that live longer than 83 ps. These medians follow whichever modes still carry the heat, so more scattering can raise them.", "By frequency, 20% of the heat is carried below 20 cm⁻¹, and from there, in steps of 10 cm⁻¹, the shares are 36, 21, 7, 3, 3, 3 and 3%, with 4% above 90. By branch, counted from the lowest at each wavevector, the first 6 carry 29, 30, 23, 2, 1 and 1%, and the other 30 together 14%.", "These are the 8 modes with the largest shares of the heat on this mesh of 810 wavevectors, each with its number of equivalent wavevectors, its frequency, speed and lifetime, and their joint share: branch 3 at q = (0, 1/5, 1/9), ×4, 27 cm⁻¹, 3.7 km/s, 140 ps, 3.5%; branch 3 at q = (0, 1/5, 0), ×2, 20 cm⁻¹, 3.8 km/s, 170 ps, 2.8%; branch 3 at q = (1/9, 1/5, −1/9), ×4, 32 cm⁻¹, 3.9 km/s, 92 ps, 2.6%; branch 3 at q = (1/9, 0, 0), ×2, 21 cm⁻¹, 4.1 km/s, 140 ps, 2.5%; branch 3 at q = (1/9, 1/5, 0), ×4, 27 cm⁻¹, 3.7 km/s, 96 ps, 2.5%; branch 3 at q = (0, 0, 1/9), ×2, 22 cm⁻¹, 4.1 km/s, 130 ps, 2.4%; branch 3 at q = (1/9, 0, −1/9), ×2, 21 cm⁻¹, 3.5 km/s, 130 ps, 1.8%; branch 2 at q = (1/9, 1/5, 0), ×4, 16 cm⁻¹, 2.3 km/s, 130 ps, 1.3%. The modes nearest Γ also stand for the longer waves that the mesh misses, so their shares, and those of the lowest frequencies, depend on the mesh. The four-phonon rates are sampled at random, so the lifetime and share of a mode that is scattered mostly that way can be far off.", "It would be 57% higher without four-phonon scattering, 1% higher with one isotope of each element, and 1% higher by relaxation times. Tunnelling between modes gives 3% of it, or 0.17 W/(m K), which is left out of the shares of the heat above. Our own correction for the longest sound waves, which phono3py's mesh samples poorly, gives 13% of the conductivity. In grains of 100 nm, whose walls scatter every phonon, it is 2.33 W/(m K), or 47% as much. Of the heat in those grains, tunnelling aside, half is carried below 37 cm⁻¹ and nine tenths below 85, and the lowest three branches carry 63%. With the bulk crystal's tunnelling, the conductivity within such a grain is 2.39 W/(m K) along a, 2.18 along b and 2.44 along c. Tunnelling isn't calculated again for the mean values without four-phonon scattering, with one isotope of each element and in grains, but is held at 0.17 W/(m K).", "By the fitted force constants, the lowest optical mode at Γ is 41 cm⁻¹, moving the atoms mostly along b, with 68% of its kinetic energy on Te (26% on Te1 and 22% on Te3) and 27% on Zn (14% on Zn2 and 13% on Zn1); and the lowest mode of the waves that double the cell, at q = (0, 0, 1/2), is 32 cm⁻¹, moving the atoms mostly along a, with 69% of its kinetic energy on Te (26% on Te1 and 23% on Te2) and 26% on Zn (13% on Zn2 and 12% on Zn1). Under 40 cm⁻¹ the fit can be off by tens of cm⁻¹, and can hide a weak instability.", "A separate calculation of its harmonic spectrum, by frozen waves, found no imaginary mode at its own wavevectors."]}, "run_times": {"this_property": ["Drawing of randomly displaced supercells: 2 s on 4 vCPUs (AMD EPYC).", "r²SCAN+rVV10 single point, 146 runs: from 7 s (36 atoms, 6 k-points) to 48 s (60 atoms, 12 k-points) on 16 vCPUs (AMD EPYC), summing to 51 min.", "r²SCAN DFPT permittivity and Born charges with their ground state (12 atoms, 36 k-points, 108-point k-mesh for the density and further k-points of its own for the field's response): 10 min on 4 vCPUs (Intel Xeon 6975P-C).", "phono3py and FourPhonon, phonon Boltzmann transport with three-phonon scattering and randomly sampled four-phonon processes, after a fit of force constants to given forces (12 atoms, 810 three-phonon q-points): 6.7 min on 16 vCPUs (AMD EPYC).", "Together these used 16 vCPU-hours."]}}